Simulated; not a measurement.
{"formula": "K6Tl3Cl14", "space_group": "P3", "property": "relaxed structure and formation energy", "method": {"name": "r²SCAN+rVV10", "program": "our DFT code"}, "notes": ["The values with spin–orbit coupling rest on a further run, with no atom moved and the spins started along c. All the others leave it out. In our tests on six compounds, our DFT code and VASP differed by 0.01 eV per atom on average in the coupling's effect on the formation energy.", "The hull is built from a list of measured and predicted phases of these elements, in the same method. Most of those were relaxed by a learned potential and then loosely by DFT, which in a few left the potential's cell as it was.", "Without spin–orbit coupling, which lowers free atoms of Tl, Pb, Bi and Po, the cohesive energy is too high.", "A label such as K1 counts that element's sites, in the structure's order.", "The formation energy is relative to bcc K, hcp Tl and Cl₂ molecules.", "Our list of phases has no other structure of this formula, so none was compared.", "Its gap is called direct or indirect in the zone of the magnetic cell, which is twice as large as the crystal's primitive cell and folds its bands.", "r²SCAN+rVV10 can choose the wrong magnetic order, or give one to a crystal that really has none."], "caution": "Some of these results are doubtful; see the notes after them.", "structure": {"cell": {"a": 10.669, "c": 6.848}, "sites": [["K", "3d", 0.0291, 0.4969, 0], ["K", "3d", 0.2881, 0.1648, 0.4424], ["Tl", "1a", 0, 0, 0.0187], ["Tl", "1b", "1/3", "2/3", 0.5523], ["Tl", "1c", "2/3", "1/3", 0.6532], ["Cl", "1a", 0, 0, 0.6323], ["Cl", "1b", "1/3", "2/3", 0.1945], ["Cl", "3d", 0.1192, 0.2672, 0.1784], ["Cl", "3d", 0.2013, 0.7769, 0.6992], ["Cl", "3d", 0.4321, 0.2267, 0.866], ["Cl", "3d", 0.5373, 0.0987, 0.4356]], "relaxed_in": "r²SCAN+rVV10", "before_relaxation": {"source": "a calculated one from the Alexandria database", "space_group": "P3", "cell": {"a": 11.157, "c": 7.12}, "sites": [["K", "3d", 0.0178, 0.4672, 0], ["K", "3d", 0.2866, 0.1845, 0.4524], ["Tl", "1a", 0, 0, 0.0181], ["Tl", "1b", "1/3", "2/3", 0.5605], ["Tl", "1c", "2/3", "1/3", 0.6367], ["Cl", "1a", 0, 0, 0.6379], ["Cl", "1b", "1/3", "2/3", 0.2135], ["Cl", "3d", 0.0939, 0.2499, 0.1882], ["Cl", "3d", 0.1963, 0.7605, 0.7092], ["Cl", "3d", 0.4435, 0.2452, 0.8494], ["Cl", "3d", 0.5318, 0.1079, 0.4266]]}}, "values": {"formation_energy_eV_per_atom": -1.659, "energy_above_hull_meV_per_atom": 49, "cohesive_energy_eV_per_atom": 3.0, "band_gap_eV": 0.52, "gap_is_direct": false, "least_direct_gap_eV": 0.57, "density_g_per_cm3": 3.31, "volume_Å3_per_atom": 29.35, "magnetic_order": "antiferromagnetic", "kind_of_order_is_decided_in_this_method": false, "net_moment_μB_per_formula_unit": 0.0, "formation_energy_with_spin_orbit_eV_per_atom": -1.647, "band_gap_with_spin_orbit_eV": 0.52, "dimensions_of_bonding": 3, "is_polar": true, "nearest_neighbours_Å": {"Tl–Cl": 2.45, "K–Cl": 2.97}, "neighbours": {"K1": "8 Cl (7 at 3.08 to 3.33 and 1 at 3.83 Å) [1 more Cl at 4.04 Å]", "K2": "7 Cl (6 at 2.97 to 3.19 and 1 at 3.63 Å) [2 more Cl at 4.15 to 4.17 Å]", "Tl1": "4 Cl (1 at 2.65 and 3 at 2.71 Å) [TlCl₄ tetrahedron, angles 105 to 114°]", "Tl2": "4 Cl (1 at 2.45 and 3 at 2.46 Å) [TlCl₄ tetrahedron, angles 104 to 114°]", "Tl3": "6 Cl (3 at 2.61 and 3 at 2.63 Å) [TlCl₆ octahedron]", "Cl1, Cl2, Cl5 and Cl6": "1 Tl at 2.45 to 2.65 Å and 3 K at 2.97 to 3.21 Å", "Cl3": "1 Tl at 2.71 Å and 4 K (3 at 3.11 to 3.28 and 1 at 3.83 Å)", "Cl4": "1 Tl at 2.46 Å and 3 K (1 at 3.28, 1 at 3.33 and 1 at 3.63 Å)"}, "shortest_distances_of_other_pairs_Å": {"K–Tl": 3.79}, "lowest_mixture_of_other_formulas": [{"formula": "K3TlCl6", "space_group": "P2_1/c", "share_of_atoms": 0.797, "formation_energy_eV_per_atom": -1.805, "structure_is_by_analogy": true}, {"formula": "KTlCl4", "space_group": "I4_1/a", "share_of_atoms": 0.13, "formation_energy_eV_per_atom": -1.424, "structure_is_from": "the Materials Project"}, {"formula": "Tl2Cl3", "space_group": "Pnma", "share_of_atoms": 0.072, "formation_energy_eV_per_atom": -1.147, "structure_is_from": "the Materials Project"}], "energy_above_that_mixture_meV_per_atom": 49}, "notes_on_the_results": {"notes": ["DFT reaches this structure both by itself and after a learned potential has taken the relaxation's first steps. No distortion of lower symmetry was looked for, except any that an order of spins or orbitals brings, so the crystal may be unstable against one.", "The magnetic order is undecided, since the lowest states are too close to rank with confidence.", "The gap depends on the order: in r²SCAN+rVV10 and on the same k-points, another state, with a net moment of 1.0 μB per formula unit, has a gap that is 0.17 eV narrower.", "Spin–orbit coupling changes the gap by at most a third, and on average narrows the direct gaps by under a third of the least one, so the bands are taken not to be inverted by it. Its band edges weren't searched for again with spin–orbit coupling, so its gap with that may be too wide.", "Where a spin is spread over several atoms, as here, the gap in r²SCAN+rVV10 was typically about half of HSE06's in our tests.", "By the formula's charges, its Tl has a partly filled s shell, so in the real crystal those ions may split into two valences, and have no moments. In our tests the lowest forms of BaBiO₃, SrBiO₃ and BiO₂ had two Bi sites and no moments."], "on_the_method": {"known_error": "On compounds with a large volume per atom in our tests, it missed measured formation enthalpies by 0.06 eV per atom and volumes by 1.7% on average. Its competing phases and elements may have used any of our builds. Put on one zero, their energies agreed within 0.13 meV per atom in nine of ten, but about one magnetic run in fifty ended in another state."}}, "run_times": {"relaxation_and_ground_state": ["The learned potential PET-MAD, first guess at the structure, which DFT may not use (23 atoms): 19 s on 4 vCPUs (AMD EPYC).", "Our DFT code, r²SCAN+rVV10 single point, 11 runs: from 10 s (23 atoms, 36 k-points, light settings) to 2.4 min (46 atoms, 36 k-points, spin-polarised) on 16 vCPUs (Intel Xeon), summing to 7.1 min.", "Our DFT code, r²SCAN+rVV10 relaxation, 3 runs (23 atoms, spin-polarised): from 25 s (36 k-points, 2 steps) to 4.6 min (72 k-points, 13 steps) on 16 vCPUs, summing to 5.6 min.", "Our DFT code, r²SCAN+rVV10 single point with band energies, 3 runs (46 atoms, spin-polarised): from 59 s (12 k-points, bands at 13 k-points) to 6.7 min (36 k-points, bands at 97 k-points) on 16 vCPUs (Intel Xeon), summing to 13 min.", "Our DFT code, r²SCAN+rVV10+SOC single point with band energies (46 atoms, 12 k-points, bands at 13 k-points): 5.7 min on 16 vCPUs (Intel Xeon).", "Together these used 8.4 vCPU-hours."]}}